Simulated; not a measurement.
{"material": "amorphous SiO₂/largely crystalline HfO₂ with an oxide layer of 75% Al and 25% Eu", "family": "dipole layers between amorphous silica and largely crystalline hafnia", "design": {"dopant": "Eu", "codopant": "Al", "share": 75}, "added_cations_1e14_per_cm2": {"Al": 5.44, "Eu": 1.81}, "method": "Learned potentials made this structure. NEP89 quenched the two films, and PET-MAD relaxed them, and then, with every mass set to 25 u, melted the middle of the stack at 5000 K, held it at 3200 K for 4.5 ps, cooled it to 1400 K in 9 ps and then to 100 K, and relaxed it. r²SCAN in VASP at 420 eV (PAW, Γ point, dipole correction) then relaxed it for up to 12 steps, towards 0.12 eV/Å. Atoms tagged 0 stayed where the potentials put them, and those tagged 2 moved as one body. A threshold shift is the vacuum step of a blank, which is the same stack with a layer of HfO₂, less this stack's. The learned potential is poor for open 4f shells, so it melted Y in place of Eu, and only the DFT relaxation tells the two apart. There Eu is trivalent, with its 4f electrons held in the core, so their levels are left out of the gap. Our DFT code has no PAW file of Eu, Gd or Yb with 4f in the core, so VASP calculated these cells. The undoped ones are our DFT code's.", "check_against_measurements": "This method missed its check: for six elements, differences between mean shifts were 0.32 V off, where 0.25 was allowed and predicting no change gives 0.44. That supports a large change's direction, and not its size. The other quantities are unchecked. Measured with Al alone, in other stacks: +40 mV for each 10¹⁴/cm² (Suarez-Segovia et al., IEEE Electron Device Letters), and +0.12 V for 0.56 nm of its oxide (Zheng et al., IEEE Transactions on Electron Devices, 2022). No measured shift was compared for Eu.", "limits": "There is no silicon channel, gate metal or fixed charge, and the layer was put at the interface by hand. The potentials have no explicit long-range electrostatics. PET-MAD's energies favour large dipoles more than r²SCAN's do, so it probably exaggerates differences between layers. The slab's free faces can set its gap. The melt's height is fixed by an assumed volume for each oxide, which the added thickness mostly repeats.", "note": "This is one small glass. Its step scatters from glass to glass by 0.6 to 1.2 V, depending on the layer, so only the mean of many is a prediction. A state's shares are of its weight inside VASP's PAW spheres, and another division would give other shares.", "zero_of_the_shifts": "The blank only adds HfO₂ to HfO₂, which should shift nothing, yet its vacuum step lies 0.26 ± 0.05 V from that of the stack with no layer, for an unknown cause. So the zero of these shifts is unsure by about that much, and those from the blank were mostly more negative than the measured ones.", "threshold_shift_of_all_cells_V": {"mean": 0.061, "standard_error": 0.088, "cells": 125, "mean_from_the_stack_with_no_layer": 0.329}, "r2SCAN": {"vacuum_step_hafnia_less_silica_eV": -0.571, "slab_gap_eV": 4.156, "highest_filled_state_shares": {"Si": 0.0, "O": 0.94, "Hf": 0.06, "Al": 0.0, "Eu": 0.0}, "lowest_empty_state_shares": {"Si": 0.0, "O": 0.17, "Hf": 0.82, "Al": 0.0, "Eu": 0.01}, "threshold_shift_V": -1.055, "largest_force_left_eV_per_angstrom": 0.101, "dopants": {"Al": {"effective_coordination_number": 4.13, "oxygen_bond_angstrom": 1.782, "share_of_its_oxygens_on_Si": 0.36, "share_of_its_oxygens_on_Hf": 0.64}, "Eu": {"effective_coordination_number": 4.48, "oxygen_bond_angstrom": 2.275, "share_of_its_oxygens_on_Si": 0.36, "share_of_its_oxygens_on_Hf": 0.55}}, "Si_O_Si_bridges": 41, "oxygens_on_one_Si": 14, "O_O_bonds": 0}, "structure_from_the_learned_potentials": {"cell_angstrom": [10.5, 10.5, 29.0], "elements": "Si Si O O Si O O Si O Si Si Si O O O O Si Si O O O O Si O O O O O Si O Si O O O O O Si O Si O Si O O O O O O O O O Si O Si Si Si Si O Si O O O O O Si Si O O O O O O Si O O O O O O Hf O O O O O Hf O O Hf O Hf O O Hf O O O Hf Hf O Hf Hf O O Hf O O O O Hf Hf O Hf Hf Hf O O O O Hf O O O O O O O Hf O Hf Hf O O Hf O O O O Hf Hf Hf O Hf O O Al Al O Eu Eu O Al Al O Al O O O O O O O Al O O", "tags": "10011110111001011101001010100101101010011100011111101000111000010011101011221221211222222111112112122221121222212121111222111111212221212121112211111111111111111111", "positions_angstrom": [[8.394, 2.282, 11.43], [10.06, 7.42, 6.428], [2.42, 7.739, 7.567], [3.786, 8.186, 9.908], [8.004, 2.219, 14.433], [0.668, 3.481, 9.592], [6.185, 5.527, 10.312], [6.4, 3.985, 6.975], [5.655, 0.24, 13.702], [2.599, 1.695, 12.011], [6.032, 9.789, 12.465], [7.18, 6.887, 6.122], [9.618, 8.591, 7.48], [4.123, 1.907, 12.384], [2.889, 2.609, 8.491], [0.774, 9.696, 10.211], [0.521, 3.527, 11.194], [7.525, 4.811, 9.715], [6.654, 5.325, 6.032], [10.487, 4.944, 11.673], [2.307, 5.9, 5.771], [6.117, 7.909, 5.392], [4.937, 5.011, 11.253], [0.992, 3.598, 6.965], [4.081, 4.142, 10.181], [8.722, 7.001, 5.563], [0.239, 7.308, 10.732], [6.251, 1.048, 8.539], [8.091, 9.01, 7.845], [5.31, 4.49, 12.725], [3.432, 8.661, 8.417], [2.419, 1.122, 10.524], [1.722, 0.797, 13.016], [0.709, 1.144, 8.412], [7.798, 3.616, 10.776], [4.889, 4.062, 7.544], [9.624, 6.207, 11.148], [2.571, 5.163, 8.246], [4.986, 8.916, 6.017], [2.322, 8.406, 12.016], [1.668, 0.259, 9.397], [10.474, 9.063, 12.77], [0.806, 8.001, 5.524], [0.138, 6.085, 7.189], [6.625, 2.439, 6.394], [7.012, 6.042, 15.35], [5.848, 10.434, 10.969], [8.721, 6.782, 12.312], [9.984, 2.379, 11.675], [8.78, 5.819, 9.819], [3.761, 7.9, 11.477], [2.778, 10.134, 8.41], [0.828, 8.624, 11.403], [1.266, 2.675, 8.3], [3.678, 4.028, 8.611], [6.469, 0.862, 6.914], [4.015, 6.325, 11.719], [7.801, 7.446, 15.89], [10.432, 9.677, 17.181], [7.447, 4.266, 8.174], [7.717, 10.283, 6.858], [4.834, 8.659, 7.623], [3.55, 8.438, 5.33], [6.92, 0.252, 9.805], [1.484, 5.181, 7.02], [7.299, 7.582, 7.608], [1.822, 3.17, 12.115], [7.684, 9.4, 9.341], [7.906, 0.849, 15.344], [5.354, 0.035, 5.989], [4.931, 8.506, 12.457], [2.321, 7.546, 5.952], [5.2, 8.304, 19.36], [7.66, 2.891, 17.605], [3.66, 4.368, 23.619], [6.105, 7.862, 23.667], [7.53, 10.228, 17.568], [6.425, 6.11, 21.854], [7.542, 0.863, 22.134], [3.45, 6.233, 15.052], [3.704, 6.107, 21.658], [3.848, 6.085, 18.498], [2.446, 7.859, 20.028], [8.958, 9.61, 21.658], [7.542, 4.362, 22.14], [8.912, 7.863, 23.615], [3.658, 0.863, 23.61], [2.293, 7.86, 22.136], [6.1, 0.858, 23.659], [1.025, 3.17, 18.48], [7.595, 0.952, 20.038], [2.673, 0.86, 20.053], [8.473, 2.749, 19.395], [2.08, 4.684, 17.385], [8.906, 0.865, 23.611], [6.648, 3.062, 14.841], [1.746, 6.275, 18.967], [10.206, 6.11, 23.244], [5.08, 0.831, 16.02], [2.293, 4.362, 22.141], [4.958, 9.608, 23.238], [6.424, 2.613, 21.852], [1.178, 9.611, 21.856], [9.594, 0.793, 16.762], [1.456, 7.056, 16.965], [6.104, 4.358, 23.67], [8.537, 7.074, 17.286], [8.952, 2.616, 21.658], [4.955, 6.109, 23.246], [2.29, 0.862, 22.139], [3.703, 2.618, 21.66], [8.736, 6.212, 19.117], [7.545, 7.86, 22.14], [4.295, 2.133, 19.759], [1.174, 6.11, 21.849], [10.078, 1.7, 18.692], [7.754, 1.916, 12.856], [10.477, 6.955, 19.366], [0.877, 2.756, 14.621], [8.91, 4.368, 23.616], [3.706, 9.608, 21.654], [1.173, 2.611, 21.849], [5.147, 0.377, 19.262], [7.536, 7.726, 19.964], [4.911, 4.014, 19.419], [9.905, 4.322, 18.717], [4.892, 2.064, 14.209], [0.9, 2.178, 16.614], [10.205, 9.61, 23.245], [5.469, 6.198, 19.611], [0.855, 7.858, 23.666], [0.849, 0.862, 23.668], [4.955, 2.611, 23.245], [1.975, 4.378, 19.916], [0.853, 4.358, 23.666], [7.676, 4.509, 20.081], [3.662, 7.861, 23.608], [3.526, 9.478, 19.534], [10.204, 2.611, 23.243], [6.872, 9.673, 19.323], [2.672, 9.544, 17.76], [6.747, 4.371, 16.588], [6.429, 9.609, 21.846], [8.952, 6.113, 21.658], [0.905, 10.116, 13.995], [2.017, 5.727, 15.869], [8.942, 7.962, 14.868], [5.148, 6.363, 14.023], [2.988, 0.861, 16.526], [1.934, 9.5, 15.245], [1.379, 8.787, 16.762], [3.826, 4.334, 17.921], [8.136, 1.112, 10.388], [8.825, 8.266, 13.188], [9.308, 3.067, 14.778], [1.086, 4.622, 14.894], [6.617, 5.71, 18.132], [7.494, 9.216, 12.668], [3.001, 2.286, 14.852], [6.558, 8.544, 15.746], [3.196, 2.53, 18.126], [6.563, 10.312, 15.994], [4.865, 4.095, 16.522], [10.398, 0.737, 14.85]]}, "structure_after_r2SCAN": {"cell_angstrom": [10.5, 10.5, 29.0], "elements": "Si Si O O Si O O Si O Si Si Si O O O O Si Si O O O O Si O O O O O Si O Si O O O O O Si O Si O Si O O O O O O O O O Si O Si Si Si Si O Si O O O O O Si Si O O O O O O Si O O O O O O Hf O O O O O Hf O O Hf O Hf O O Hf O O O Hf Hf O Hf Hf O O Hf O O O O Hf Hf O Hf Hf Hf O O O O Hf O O O O O O O Hf O Hf Hf O O Hf O O O O Hf Hf Hf O Hf O O Al Al O Eu Eu O Al Al O Al O O O O O O O Al O O", "tags": "10011110111001011101001010100101101010011100011111101000111000010011101011221221211222222111112112122221121222212121111222111111212221212121112211111111111111111111", "positions_angstrom": [[8.373, 2.3, 11.433], [10.06, 7.42, 6.428], [2.42, 7.739, 7.567], [3.808, 8.206, 9.899], [7.893, 2.248, 14.41], [0.652, 3.464, 9.593], [6.168, 5.524, 10.316], [6.4, 3.985, 6.975], [5.674, 0.258, 13.749], [2.586, 1.666, 11.995], [6.009, 9.826, 12.474], [7.18, 6.887, 6.122], [9.618, 8.591, 7.48], [4.11, 1.855, 12.385], [2.889, 2.609, 8.491], [0.766, 9.711, 10.197], [0.513, 3.536, 11.193], [7.508, 4.82, 9.712], [6.654, 5.325, 6.032], [10.502, 4.97, 11.631], [2.307, 5.9, 5.771], [6.117, 7.909, 5.392], [4.916, 5.015, 11.265], [0.992, 3.598, 6.965], [4.074, 4.147, 10.177], [8.722, 7.001, 5.563], [0.211, 7.318, 10.659], [6.251, 1.048, 8.539], [8.091, 9.01, 7.845], [5.228, 4.494, 12.749], [3.432, 8.661, 8.417], [2.436, 1.136, 10.49], [1.698, 0.713, 12.92], [0.709, 1.144, 8.412], [7.791, 3.633, 10.772], [4.889, 4.062, 7.544], [9.615, 6.214, 11.103], [2.571, 5.163, 8.246], [4.986, 8.916, 6.017], [2.277, 8.38, 11.974], [1.668, 0.264, 9.389], [10.408, 9.041, 12.716], [0.806, 8.001, 5.524], [0.138, 6.085, 7.189], [6.625, 2.439, 6.394], [6.946, 5.997, 15.324], [5.854, 10.485, 10.979], [8.699, 6.781, 12.261], [9.957, 2.424, 11.733], [8.769, 5.818, 9.78], [3.736, 7.924, 11.463], [2.778, 10.134, 8.41], [0.789, 8.619, 11.368], [1.266, 2.675, 8.3], [3.678, 4.028, 8.611], [6.469, 0.862, 6.914], [4.015, 6.355, 11.696], [7.685, 7.434, 15.83], [10.324, 9.734, 17.069], [7.447, 4.266, 8.174], [7.717, 10.283, 6.858], [4.834, 8.659, 7.623], [3.55, 8.438, 5.33], [6.931, 0.268, 9.812], [1.484, 5.181, 7.02], [7.299, 7.582, 7.608], [1.808, 3.144, 12.105], [7.683, 9.409, 9.339], [7.81, 0.862, 15.298], [5.354, 0.035, 5.989], [4.865, 8.583, 12.45], [2.321, 7.546, 5.952], [5.004, 8.283, 19.311], [7.473, 2.897, 17.542], [3.456, 4.367, 23.498], [5.901, 7.862, 23.546], [7.251, 10.133, 17.427], [6.221, 6.11, 21.734], [7.338, 0.862, 22.014], [3.26, 6.323, 15.042], [3.5, 6.106, 21.538], [3.635, 6.075, 18.418], [2.251, 7.85, 19.929], [8.755, 9.609, 21.537], [7.339, 4.361, 22.02], [8.709, 7.862, 23.495], [3.455, 0.862, 23.489], [2.09, 7.859, 22.016], [5.896, 0.857, 23.539], [0.836, 3.192, 18.394], [7.384, 0.956, 19.914], [2.489, 0.858, 19.932], [8.3, 2.739, 19.312], [1.877, 4.68, 17.294], [8.703, 0.864, 23.49], [6.536, 3.08, 14.819], [1.527, 6.282, 18.885], [10.003, 6.109, 23.123], [4.937, 0.872, 15.937], [2.09, 4.361, 22.02], [4.754, 9.607, 23.117], [6.22, 2.612, 21.732], [0.975, 9.61, 21.736], [9.504, 0.848, 16.639], [1.227, 7.036, 16.9], [5.9, 4.357, 23.549], [8.346, 7.104, 17.262], [8.748, 2.615, 21.538], [4.752, 6.108, 23.125], [2.086, 0.862, 22.018], [3.499, 2.618, 21.539], [8.547, 6.221, 19.082], [7.341, 7.859, 22.019], [4.112, 2.12, 19.662], [0.971, 6.109, 21.729], [9.897, 1.718, 18.572], [7.675, 1.943, 12.829], [10.279, 6.979, 19.298], [0.768, 2.782, 14.539], [8.707, 4.367, 23.495], [3.503, 9.607, 21.533], [0.97, 2.61, 21.728], [4.931, 0.364, 19.114], [7.361, 7.751, 19.875], [4.718, 3.998, 19.318], [9.721, 4.332, 18.642], [4.776, 2.117, 14.225], [0.744, 2.208, 16.528], [10.002, 9.609, 23.125], [5.23, 6.198, 19.536], [0.651, 7.857, 23.545], [0.646, 0.862, 23.547], [4.752, 2.61, 23.124], [1.77, 4.386, 19.824], [0.65, 4.358, 23.546], [7.497, 4.487, 19.984], [3.459, 7.86, 23.488], [3.342, 9.456, 19.442], [10.001, 2.61, 23.122], [6.665, 9.67, 19.204], [2.524, 9.451, 17.665], [6.57, 4.38, 16.571], [6.226, 9.608, 21.726], [8.749, 6.112, 21.537], [0.819, 10.116, 13.915], [1.826, 5.742, 15.798], [8.859, 7.945, 14.836], [5.039, 6.481, 14.072], [2.816, 0.841, 16.497], [1.802, 9.443, 15.154], [1.215, 8.757, 16.662], [3.631, 4.334, 17.83], [8.158, 1.133, 10.373], [8.774, 8.247, 13.154], [9.202, 3.072, 14.781], [0.959, 4.644, 14.771], [6.413, 5.718, 18.082], [7.46, 9.212, 12.633], [2.857, 2.313, 14.771], [6.407, 8.488, 15.537], [3.006, 2.559, 18.052], [6.401, 10.292, 15.786], [4.683, 4.121, 16.419], [10.327, 0.77, 14.732]]}, "run_times": ["melt and quench of 2 cells with the learned potential PET-MAD, 64 runs (164 atoms): 3,118 to 6,490 s each on 4 vCPUs (AMD EPYC).", "r²SCAN relaxation in VASP, 128 runs (164 atoms): 824 to 10,440 s each on 16 vCPUs (AMD EPYC, Intel Xeon).", "HSE06 single point in VASP, 4 runs (164 atoms): 1,146 to 2,116 s each on 16 vCPUs (AMD EPYC)."]}